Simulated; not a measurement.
{"series": "Core levels after adsorption of the β-diketones on bare Ru(0001)", "what_changes": "the end groups", "about": "These values are gathered from the members' own records, and the series may have further members that aren't given here. A pair of members is compared in the methods that have both. The methods disagree on it if two put it in opposite orders, each by more than any stated margin, and it's otherwise too close to tell if one is within that margin. Signs are counted likewise. A percentage is null where the mean size is within the margin. Agreement between methods doesn't show that they're right.", "quantities": [{"quantity": "O 1s binding energy from the Fermi level, in eV", "methods_and_checks": ["Plane-wave PAW DFT in VASP 6.6.1, as the difference of total energies with and without a core hole, corrected on a surface for the hole's periodic images. Each functional takes the same structure, which r²SCAN+rVV10 in our DFT code relaxed, mostly from a learned potential's proposal. Each element's binding energies are tied to one measured line, so the functionals' agreement on their size shows little, and it's their changes between members that test them. The runs have a frozen core, and on our test molecules r²SCAN's 2p shifts of Al, Si, P and S were on average 6 to 7% larger than all-electron PySCF's, by up to 0.6 eV, and some metals' were off by as large a share or more. A small shift whose initial- and final-state parts nearly cancel can be off by a larger one. A member with unlike atoms of an element gives the sort that its note names. Unless the quantity names an element, that atom can be of another element from one member to the next, as the one that binds comes first. Outside metals each face has its own zero, its vacuum level, so a change of binding energy between faces includes that of their potentials, and spectra wouldn't show it as it stands. Members can differ in their site and coverage, and their own records have the known errors."], "members": [{"member": "Hacac", "note": "1s of O in Hacac, bonded to C, and to Ru of the surface; its sort is unchecked against measurements", "r²SCAN": 531.13, "RPBE": 531.12, "PBEsol": 531.28}, {"member": "Hhfac", "note": "1s of O in Hhfac, bonded to C, and to Ru of the surface; its sort is unchecked against measurements", "r²SCAN": 530.46, "RPBE": 530.51, "PBEsol": 530.68}, {"member": "Hthd", "note": "1s of O in Hthd, bonded to C, and to Ru of the surface; its sort is unchecked against measurements", "r²SCAN": 530.51, "RPBE": 530.55, "PBEsol": 530.74}], "agreement": {"margin": 0.1, "all methods": {"on_each_member's_sign": {"agree": 3, "disagree": 0}, "on_each_pair's_order": {"agree": 2, "disagree": 0, "too_close_to_tell": 1}}, "RPBE against r²SCAN": {"on_each_member's_sign": {"agree": 3, "disagree": 0}, "on_each_pair's_order": {"agree": 2, "disagree": 0, "too_close_to_tell": 1}, "mean_difference": 0.0267, "mean_absolute_difference_as_percent_of_the_mean_size": 0.0, "mean_absolute_difference_in_changes_between_members_as_percent_of_their_mean_size": 9.0}, "PBEsol against r²SCAN": {"on_each_member's_sign": {"agree": 3, "disagree": 0}, "on_each_pair's_order": {"agree": 2, "disagree": 0, "too_close_to_tell": 1}, "mean_difference": 0.2, "mean_absolute_difference_as_percent_of_the_mean_size": 0.0, "mean_absolute_difference_in_changes_between_members_as_percent_of_their_mean_size": 11.9}}}, {"quantity": "shift of the named atom's line from the free molecule's, in eV", "methods_and_checks": ["Plane-wave PAW DFT in VASP 6.6.1, as the difference of total energies with and without a core hole, corrected on a surface for the hole's periodic images. Each functional takes the same structure, which r²SCAN+rVV10 in our DFT code relaxed, mostly from a learned potential's proposal. Each element's binding energies are tied to one measured line, so the functionals' agreement on their size shows little, and it's their changes between members that test them. The runs have a frozen core, and on our test molecules r²SCAN's 2p shifts of Al, Si, P and S were on average 6 to 7% larger than all-electron PySCF's, by up to 0.6 eV, and some metals' were off by as large a share or more. A small shift whose initial- and final-state parts nearly cancel can be off by a larger one. A member with unlike atoms of an element gives the sort that its note names. Unless the quantity names an element, that atom can be of another element from one member to the next, as the one that binds comes first. Outside metals each face has its own zero, its vacuum level, so a change of binding energy between faces includes that of their potentials, and spectra wouldn't show it as it stands. Members can differ in their site and coverage, and their own records have the known errors."], "members": [{"member": "Hacac", "note": "1s of O in Hacac, bonded to C, and to Ru of the surface; counted from free Hacac's O bonded to C; its sort is unchecked against measurements", "RPBE": -1.15, "PBEsol": -0.87}, {"member": "Hhfac", "note": "1s of O in Hhfac, bonded to C, and to Ru of the surface; counted from free Hhfac's O bonded to C; its sort is unchecked against measurements", "RPBE": -3.32, "PBEsol": -3.09}, {"member": "Hthd", "note": "1s of O in Hthd, bonded to C, and to Ru of the surface; counted from free Hthd's O bonded to C; its sort is unchecked against measurements", "RPBE": -1.43, "PBEsol": -1.17}]}, {"quantity": "C 1s binding energy from the Fermi level, in eV", "methods_and_checks": ["Plane-wave PAW DFT in VASP 6.6.1, as the difference of total energies with and without a core hole, corrected on a surface for the hole's periodic images. Each functional takes the same structure, which r²SCAN+rVV10 in our DFT code relaxed, mostly from a learned potential's proposal. Each element's binding energies are tied to one measured line, so the functionals' agreement on their size shows little, and it's their changes between members that test them. The runs have a frozen core, and on our test molecules r²SCAN's 2p shifts of Al, Si, P and S were on average 6 to 7% larger than all-electron PySCF's, by up to 0.6 eV, and some metals' were off by as large a share or more. A small shift whose initial- and final-state parts nearly cancel can be off by a larger one. A member with unlike atoms of an element gives the sort that its note names. Unless the quantity names an element, that atom can be of another element from one member to the next, as the one that binds comes first. Outside metals each face has its own zero, its vacuum level, so a change of binding energy between faces includes that of their potentials, and spectra wouldn't show it as it stands. Members can differ in their site and coverage, and their own records have the known errors."], "members": [{"member": "Hacac", "note": "1s of C in Hacac, bonded to O and 2 C, and to Ru of the surface; its sort is unchecked against measurements", "r²SCAN": 285.99, "RPBE": 285.95, "PBEsol": 286.11}, {"member": "Hhfac", "note": "1s of C in Hhfac, bonded to O and 2 C, and to Ru of the surface; the mean of 1 at 285.23 and 1 at 285.85 in r²SCAN; its sort is unchecked against measurements", "r²SCAN": 285.54, "RPBE": 285.54, "PBEsol": 285.67}, {"member": "Hthd", "note": "1s of C in Hthd, bonded to O and 2 C, and to Ru of the surface; its sort is unchecked against measurements", "r²SCAN": 284.95, "RPBE": 284.99, "PBEsol": 285.14}], "agreement": {"margin": 0.1, "all methods": {"on_each_member's_sign": {"agree": 3, "disagree": 0}, "on_each_pair's_order": {"agree": 3, "disagree": 0}}, "RPBE against r²SCAN": {"on_each_member's_sign": {"agree": 3, "disagree": 0}, "on_each_pair's_order": {"agree": 3, "disagree": 0}, "mean_difference": 0.0, "mean_absolute_difference_as_percent_of_the_mean_size": 0.0, "mean_absolute_difference_in_changes_between_members_as_percent_of_their_mean_size": 7.7}, "PBEsol against r²SCAN": {"on_each_member's_sign": {"agree": 3, "disagree": 0}, "on_each_pair's_order": {"agree": 3, "disagree": 0}, "mean_difference": 0.147, "mean_absolute_difference_as_percent_of_the_mean_size": 0.1, "mean_absolute_difference_in_changes_between_members_as_percent_of_their_mean_size": 6.7}}}, {"quantity": "shift from the substrate's own line, of a surface atom that the species has changed, in eV", "methods_and_checks": ["Plane-wave PAW DFT in VASP 6.6.1, as the difference of total energies with and without a core hole, corrected on a surface for the hole's periodic images. Each functional takes the same structure, which r²SCAN+rVV10 in our DFT code relaxed, mostly from a learned potential's proposal. Each element's binding energies are tied to one measured line, so the functionals' agreement on their size shows little, and it's their changes between members that test them. The runs have a frozen core, and on our test molecules r²SCAN's 2p shifts of Al, Si, P and S were on average 6 to 7% larger than all-electron PySCF's, by up to 0.6 eV, and some metals' were off by as large a share or more. A small shift whose initial- and final-state parts nearly cancel can be off by a larger one. A member with unlike atoms of an element gives the sort that its note names. Unless the quantity names an element, that atom can be of another element from one member to the next, as the one that binds comes first. Outside metals each face has its own zero, its vacuum level, so a change of binding energy between faces includes that of their potentials, and spectra wouldn't show it as it stands. Members can differ in their site and coverage, and their own records have the known errors."], "members": [{"member": "Hacac", "note": "3d5/2 of surface Ru bonded to 9 Ru, and to O of the species; its sort is unchecked against measurements", "r²SCAN": -0.19, "RPBE": -0.18, "PBEsol": -0.15}, {"member": "Hhfac", "note": "3d5/2 of surface Ru bonded to 9 Ru, and to O of the species; its sort is unchecked against measurements", "r²SCAN": -0.27, "RPBE": -0.27, "PBEsol": -0.23}, {"member": "Hthd", "note": "3d5/2 of surface Ru bonded to 9 Ru, and to O of the species; its sort is unchecked against measurements", "r²SCAN": -0.28, "RPBE": -0.28, "PBEsol": -0.24}], "agreement": {"margin": 0.1, "all methods": {"on_each_member's_sign": {"agree": 3, "disagree": 0}, "on_each_pair's_order": {"agree": 0, "disagree": 0, "too_close_to_tell": 3}}, "RPBE against r²SCAN": {"on_each_member's_sign": {"agree": 3, "disagree": 0}, "on_each_pair's_order": {"agree": 0, "disagree": 0, "too_close_to_tell": 3}, "mean_difference": 0.00333, "mean_absolute_difference_as_percent_of_the_mean_size": 1.4, "mean_absolute_difference_in_changes_between_members_as_percent_of_their_mean_size": null}, "PBEsol against r²SCAN": {"on_each_member's_sign": {"agree": 3, "disagree": 0}, "on_each_pair's_order": {"agree": 0, "disagree": 0, "too_close_to_tell": 3}, "mean_difference": 0.04, "mean_absolute_difference_as_percent_of_the_mean_size": 16.2, "mean_absolute_difference_in_changes_between_members_as_percent_of_their_mean_size": null}}}]}